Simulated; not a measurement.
{"formula": "Ti2GeSi", "space_group": "Amm2", "property": "vacancy", "of": {"defect": "Ge vacancy", "charge": 0}, "method": {"name": "r²SCAN supercell, relaxed in a fixed cell", "program": "dft", "known_error": "In 25 pure metals the vacancy's energy was 0.3 eV from the measured one on average and up to 1.1 eV off; no alloy or metallic compound was checked, and of magnetic compounds only two oxides, whose O vacancies were 0.3 and 0.9 eV too high."}, "notes": ["It is in a supercell of 48 atoms that repeats every 9.5 Å."], "caution": "Some of these results are doubtful; see the notes after them.", "structure": {"cell": {"a": 3.633, "b": 3.563, "c": 9.473}, "sites": [["Ti", "2a", 0, 0, 0], ["Ti", "2b", 0.5, 0, 0.2858], ["Ge", "2a", 0, 0, 0.7285], ["Si", "2b", 0.5, 0, 0.5533]], "relaxed_in": "r²SCAN", "starting_structure": "a calculated one from the Alexandria database"}, "values": {"formation_energy_with_its_atom_put_in_its_element_eV": 2.47, "the_same_with_no_atom_moved_eV": 2.72, "element_as": "Ge (space group Fd-3m)", "change_of_net_moment_muB": null}, "ground_state": {"method": "r²SCAN", "program": "dft", "energy_above_hull_meV_per_atom": 34, "magnetic_order": "none"}, "notes_on_the_results": {"notes": ["Relaxing moves the nearest atoms: 2 Si by 0.19 Å inwards; 7 Ti by 0.01 Å inwards on average.", "A learned potential (PET-OMat) gave DFT its first guess, and found no other low minimum by pushing the atoms around this vacancy.", "It came out with a moment of 1.4 μB, which isn't settled, since r²SCAN gives false moments to some non-magnetic metals.", "The crystal lies above a mixture that has elemental Ge, so Ge's chemical potential in it may be above the element's, which would raise the energy by as much."]}, "run_times": {"this_property": ["The learned potential PET-OMat, relaxations of a supercell with a vacancy (47 atoms, 1 defect position): 26 s on 16 vCPUs (AMD EPYC).", "r²SCAN relaxation in a fixed cell, 3 runs (3×3×3 k-mesh, 4 steps): from 24 s (48 atoms) to 78 s (47 atoms, spin-polarised) on 16 vCPUs (AMD EPYC), summing to 2.3 min.", "r²SCAN single point, 4 runs (47 atoms, spin-polarised): from 49 s (3×3×3 k-mesh) to 2.9 min (192 k-points) on 16 vCPUs (AMD EPYC), summing to 5.5 min.", "r²SCAN single point, 2 runs (4 atoms): 7 s (324 k-points) and 17 s (2,304 k-points) on 4 vCPUs (AMD EPYC).", "Together these used 2.2 vCPU-hours.", "Its runs, timed or not, include those on the perfect crystal, but not any shared ones behind its element's energy."]}}